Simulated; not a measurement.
{"formula": "Cs3CeAc3Se8", "space_group": "R-3m", "property": "relaxed structure and formation energy", "method": {"name": "r²SCAN+rVV10", "program": "dft", "known_error": "On compounds with a large volume per atom in our tests, it missed measured formation enthalpies by 0.06 eV per atom and volumes by 1.7% on average."}, "notes": ["A learned potential took the relaxation's first steps, and DFT finished it. No distortion of lower symmetry was looked for, except any that an order of spins or orbitals brings, so the crystal may be unstable against one.", "The values with spin–orbit coupling rest on a further run, with no atom moved. All the others leave it out.", "The hull is built from a list of measured and predicted phases of these elements, in the same method. Most of those were relaxed by a learned potential and then loosely by DFT, which in a few left the potential's cell as it was.", "A label such as Se1 counts that element's sites, in the structure's order.", "The formation energy is relative to bcc Cs, fcc Ce, fcc Ac and trigonal Se.", "Our list of phases has no other structure of this formula, so none was compared.", "r²SCAN leaves the 4f electron of trivalent Ce at the Fermi level, which can make an insulator a metal. A partly filled 4f shell has several states in r²SCAN, and a calculation can end in one that is up to 0.1 eV per atom above the lowest.", "Actinium has no stable isotope, so this crystal is radioactive.", "The gap in r²SCAN+rVV10 is typically 20 to 30% too narrow, by our tests.", "With spin–orbit coupling a gap in r²SCAN+rVV10 is usually too narrow, so it needn't be nearer the real one than the gap without."], "caution": "Some of these results are doubtful; see the notes after them.", "values": {"formation_energy_eV_per_atom": -2.028, "energy_above_hull_meV_per_atom": 49, "cohesive_energy_eV_per_atom": 4.68, "band_gap_eV": 1.21, "gap_is_direct": true, "least_direct_gap_eV": 1.21, "density_g_per_cm3": 5.18, "volume_Å3_per_atom": 39.56, "magnetic_order": "none", "formation_energy_with_spin_orbit_eV_per_atom": -2.028, "band_gap_with_spin_orbit_eV": 1.09, "least_direct_gap_with_spin_orbit_eV": 1.09, "dimensions_of_bonding": 3, "is_polar": false, "nearest_neighbours_Å": {"Ce–Se": 2.89, "Ac–Se": 3.1, "Cs–Se": 3.63}, "neighbours": {"Cs": "6 Se (2 at 3.63 and 4 at 3.65 Å)", "Ce": "6 Se at 2.89 Å [CeSe₆ octahedron, angles 87 to 93°]", "Ac": "6 Se (2 at 3.10 and 4 at 3.12 Å) [AcSe₆ octahedron, angles 79 to 101°]", "Se1": "3 Ac at 3.10 Å and 3 Cs at 3.63 Å", "Se2": "1 Ce at 2.89 Å, 2 Ac at 3.12 Å and 2 Cs at 3.65 Å"}, "lowest_mixture_of_other_formulas": [{"formula": "CsAcSe2", "space_group": "R-3m", "share_of_atoms": 0.533, "formation_energy_eV_per_atom": -2.103, "structure_is_from": "Alexandria"}, {"formula": "CsCeSe2", "space_group": "R-3m", "share_of_atoms": 0.267, "formation_energy_eV_per_atom": -2.023, "structure_is_by_analogy": true}, {"formula": "AcSe2", "space_group": "P2_1/c", "share_of_atoms": 0.2, "formation_energy_eV_per_atom": -2.076, "structure_is_by_analogy": true}], "energy_above_that_mixture_meV_per_atom": 49}, "structure": {"cell": {"a": 9.017, "c": 25.283}, "sites": [["Cs", "9d", 0.5, 0, 0.5], ["Ce", "3a", 0, 0, 0], ["Ac", "9e", 0.5, 0, 0], ["Se", "6c", 0, 0, 0.2669], ["Se", "18h", 0.1553, 0.8447, 0.0621]], "relaxed_in": "r²SCAN+rVV10", "before_relaxation": {"source": "a calculated one from the Alexandria database", "space_group": "R-3m", "cell": {"a": 9.103, "c": 25.596}, "sites": [["Cs", "9d", 0.5, 0, 0.5], ["Ce", "3a", 0, 0, 0], ["Ac", "9e", 0.5, 0, 0], ["Se", "6c", 0, 0, 0.2679], ["Se", "18h", 0.1557, 0.8443, 0.0611]]}}, "notes_on_the_results": {"notes": ["Through its 6 Se, Ce shares edges with 6 Ac. Through its 6 Se, Ac shares edges with 2 Ce and 4 Ac. That count leaves out Cs.", "No moments survive from a start with parallel spins.", "The band gap is direct, at the zone-boundary point k = (0, 0.5, 1). The conduction bands are as low at the zone-boundary point k = (0, 0, 1.5), to within 0.01 eV. Here k is in the reciprocal axes of the conventional cell.", "Its Ce comes out tetravalent, with no moment, which is doubtful in a compound without N, O, F or Cl: in our tests Ce was trivalent in all 30 such compounds that had a gap and a measured structure, though most of their formulas ask for that. So the real crystal, if it exists, may have moments on Ce, and then a narrower gap or none, whatever the method's usual error."]}, "run_times": {"relaxation_and_ground_state": ["The learned potential PET-MAD, first guess at the structure, which DFT may not use (15 atoms): 18 s on 4 vCPUs (Intel Xeon).", "r²SCAN+rVV10 single point, 2 runs (15 atoms, 16 k-points): 2.0 min and 2.7 min (spin-polarised) on 4 vCPUs (Intel Xeon).", "r²SCAN+rVV10 relaxation (15 atoms, 16 k-points, 8 steps): 7.0 min on 4 vCPUs (Intel Xeon).", "r²SCAN+rVV10 relaxation (15 atoms, 4×4×4 k-mesh, 2 steps): 63 s on 16 vCPUs (Intel Xeon).", "r²SCAN+rVV10 single point with band energies, 2 runs (15 atoms, 16 k-points): 39 s (bands at 26 k-points) and 51 s (bands at 20 k-points) on 16 vCPUs (Intel Xeon).", "r²SCAN+rVV10+SOC single point with band energies, 2 runs (15 atoms, 16 k-points): 3.3 min (bands at 9 k-points) and 23 min (with a search for the band edges over many further k-points) on 16 vCPUs (Intel Xeon).", "Together these used 8.6 vCPU-hours."]}}